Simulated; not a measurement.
{"formula": "La2UPuN6", "space_group": "P2_1/c", "property": "magnetic ground state among collinear orders", "method": {"name": "r²SCAN", "program": "dft", "known_error": "On compounds of Ce, Yb and the actinides in our tests, it told rightly whether a magnet has a net moment or is an antiferromagnet in 29 of 41, and gave moments to 30 of 43 that have no magnetic order."}, "notes": ["The moments are spins alone, and a site's is that within a sphere whose radius is about 0.4 of its atom's shortest bond.", "A label such as N1 counts that element's sites, in the structure's order.", "The values with spin–orbit coupling rest on a further run, with no atom moved and the spins started along c. All the others leave it out. A small change in an actinide's spin doesn't show that the coupling matters little.", "A partly filled 5f shell has several states in r²SCAN, and a calculation can end in one that is up to 0.1 eV per atom above the lowest, with another gap and another ranking of the magnetic orders. In our tests against measurement, r²SCAN bound U₂N₃ too strongly, by 0.12 to 0.15 eV per atom, though it had UN's formation energy right.", "The moments on plutonium are the spins alone, without the orbital moment, which opposes the spin and is usually as large or larger. The real moments on plutonium, and their order, may be quite different, or they may vanish.", "r²SCAN puts the filled 5f levels of plutonium too high and the empty ones too low, so the real gap may be much wider than r²SCAN's.", "With spin–orbit coupling a gap in r²SCAN is usually too narrow, so it needn't be nearer the real one than the gap without."], "caution": "Some of these results are doubtful; see the notes after them.", "values": {"magnetic_order": "ferromagnetic", "kind_of_order_is_decided_in_this_method": false, "net_moment_μB_per_formula_unit": 2.0, "magnetisation_T": 0.15, "site_moments_μB": {"Pu": 1.93, "N1": -0.03, "N2": -0.11, "N3": -0.05}, "with_spin_orbit": {"sizes_of_spin_moments_μB": {"Pu": 1.75}, "net_spin_moment_μB_per_formula_unit": 1.87}, "without_it_on_the_same_k_points": {"sizes_of_spin_moments_μB": {"Pu": 1.93}, "net_spin_moment_μB_per_formula_unit": 2.0}, "list_of_orders": [{"order": "parallel spins", "energy_meV_per_magnetic_atom": 0}, {"order": "spins opposed in all of the Pu–Pu pairs at 5.89 Å, all at 5.96 Å and none at 6.06 Å", "energy_meV_per_magnetic_atom": 0.3}, {"order": "spins opposed in none of the Pu–Pu pairs at 5.89 Å, half at 5.96 Å and none at 6.06 Å", "energy_meV_per_magnetic_atom": 1.1}, {"order": "spins opposed in all of the Pu–Pu pairs at 5.89 Å, half at 5.96 Å and none at 6.06 Å", "energy_meV_per_magnetic_atom": 1.3}]}, "structure": {"cell": {"a": 5.892, "b": 6.063, "c": 10.256, "beta": 123.97}, "sites": [["La", "4e", 0.2618, 0.0463, 0.7554], ["U", "2a", 0, 0, 0], ["Pu", "2d", 0.5, 0, 0.5], ["N", "4e", 0.1398, 0.0285, 0.2353], ["N", "4e", 0.2902, 0.6846, 0.05], ["N", "4e", 0.3285, 0.1949, 0.0446]], "relaxed_in": "r²SCAN", "starting_structure": "a calculated one from the Alexandria database"}, "ground_state": {"method": "r²SCAN", "program": "dft", "energy_above_hull_meV_per_atom": 31}, "notes_on_the_results": {"notes": ["By their coarse meshes of k-points, the list's energies can be several meV off.", "The magnetic order is undecided, since the lowest states are too close to rank with confidence. One of them has opposed spins and no net moment, and the values are for another.", "This is the lowest state found from nine collinear starts. The list's distances and energies, per Pu, are from rougher runs with fewer k-points, on the structure relaxed from parallel spins. With the full k-points, and relaxed only where that promised a gain, the best other state lies 0.7 meV per Pu higher. The gap depends on the order: in r²SCAN and on the same k-points, another state, with opposed spins and no net moment, has a gap that is 0.14 eV wider. The list leaves out further states, from +1.8 up."]}}